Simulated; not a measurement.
{"what": "The passage of one Cr atom through monolayer 1H-MoS₂ with O in place of both S atoms of one column.", "series": ["Metals through monolayer 1H-MoS₂ with O in place of both S atoms of one column (the metal changes)", "Cr through openings in monolayer 1H-MoS₂ (the opening changes)"], "method": "Plane-wave PAW DFT in our DFT code, with a smooth cutoff about 540 eV, Gaussian smearing of 0.01 eV, a dipole correction and a search for lower electronic states at each minimum and top. Structures, and every value that names no other method, are from r²SCAN+rVV10 on Γ alone, at its own lattice constant. The values of HSE06+rVV10, rev-vdW-DF2, RPBE are single points at those structures, and not their own minima or saddles. HSE06's rVV10 has our DFT code's own fitted damping. RPBE has no dispersion. Each value under energies includes the change that r²SCAN+rVV10 gave on a Γ-centred 3×3 k-mesh. The periodic cell is neutral, with one guest, and the sheet free-standing, with no substrate, metal film or field. Energies are static, with no zero-point or thermal terms, and with collinear spin and no spin–orbit coupling.", "search": "The learned potential PET-MAD-S 1.6 proposed the structures: it dropped the atom on up to ten spots of each face (or of one, where they're alike) and put it at 16 random places in the sheet, all within 2.4 Å of the defect's middle, and relaxed 14 ways through, of which 2 had their minima relaxed in DFT. The minima and tops given here were then relaxed in r²SCAN+rVV10, with every atom free and the cell fixed, the tops by a climbing elastic band. The atom was also dropped into the widest channel in r²SCAN+rVV10 itself. The path is the lowest over all those hops, which may be joined through copies by symmetry. Hops that looked far lower than the highest weren't climbed. No path was tried on which the atom stays behind in place of one of the sheet's, so a lower route may exist. The landings and the path were chosen on the coarser k-mesh. In choosing the deepest minimum, two more within 0.15 eV of the lowest were also compared on the finer one.", "lab_check": "The barriers are unchecked, as we found no measured one for a metal's passage through a known opening. Against related measurements, mostly on supported sheets or bulk crystals, r²SCAN+rVV10 missed two of our marks. Taking a top under the free atom's energy plus 0.3 eV as passable, it gave 4 of 5 reported outcomes (3 of them inferred with DFT's help), but not the only one that was blocked, Au at bilayer silica. For K on graphene it gave a binding 46% (0.46 eV) stronger, and a height just over 7% lower, than those on graphite, against marks of 25% and 7%. It met our marks on 6 bond lengths in graphene's holes (1.2% off on average; 4 are EXAFS fits of N-doped carbon powders) and on adatoms' sites and magnetism (5 of 6 right, but not Co's site).", "known_errors": "The search can miss a lower path or minimum. A second one, with other random starts and twice the effort, moved 5 of 58 random cases' barriers by over 0.1 eV: one down by 0.4 eV (53%), and four up by 8 to 14%. Another learned potential led DFT to a barrier over 0.1 eV lower in 2 of 27 (by 4 to 5%), and to such a deeper minimum in 1 of 28 (by 7% of its binding). Cells about twice as large moved 10 barriers by 0.05 eV on average (1.5% of their mean, but 45% of the smallest), and their binding energies by up to 7%, though the cases that depend most on the k-mesh weren't among them. In 4 cases VASP, on the same structures, differed by up to 0.02 eV in the barrier (at most 8%) and up to 0.13 eV in the binding energy (29% of that one).", "definitions": "A minimum counts if the guest has pulled none of the sheet's atoms from its place and lies within 3.2 Å of the defect's axis, or else only where no other was found. A landing is the lowest such one that an atom dropped from that side relaxed into, which can lie within the sheet, or at which the proposed paths stopped at over 2.1 Å from the middle on that side, if the way from there has the same top. A barrier is the path's top over that landing, so it leaves out the energy to get away again afterwards. The binding energy is the free atom's and the empty sheet's, less that of the deepest minimum that counts, which needn't lie on the path. A height is over the sheet's middle plane, as that lies about the atom. The solid metal is antiferromagnetic bcc Cr.", "empty_sheet": {"cell": "Mo27S52O2", "unstrained_lattice_constant_A": 3.172, "faces_are_alike": true, "widest_straight_channel_radius_to_the_nuclei_A": 1.77, "cell_moment_muB": {"r²SCAN+rVV10": 0.0, "HSE06+rVV10": 0.0, "rev-vdW-DF2": 0.0, "RPBE": 0.0}, "highest_filled_and_lowest_empty_level_from_the_upper_vacuum_eV": {"r²SCAN+rVV10": [-6.11, -4.48], "HSE06+rVV10": [-6.43, -4.36]}, "about": "This is the lowest form that was found from starts near the plain cut. One whose atoms have hopped to other sites could be lower.", "largest_move_as_the_opening_relaxed_A": 0.16}, "free_atom_moment_muB": {"r²SCAN+rVV10": 6.0, "HSE06+rVV10": 6.0, "rev-vdW-DF2": 6.0, "RPBE": 6.0}, "outcome": "In r²SCAN+rVV10 the cell's moment is 4 μB at the upper landing and 0 at the top, so the barrier assumes that the spin changes freely on the way.", "energies": {"barrier_from_above_eV": {"r²SCAN+rVV10": 2.94, "HSE06+rVV10": 3.51, "rev-vdW-DF2": 2.11, "RPBE": 2.48}, "binding_energy_eV": {"r²SCAN+rVV10": 1.52, "HSE06+rVV10": 1.44, "rev-vdW-DF2": 1.62, "RPBE": 0.94}, "top_over_the_free_atom_eV": {"r²SCAN+rVV10": 1.42, "HSE06+rVV10": 2.07, "rev-vdW-DF2": 0.49, "RPBE": 1.54}, "deepest_minimum_over_the_solid_metal_eV": {"r²SCAN+rVV10": 2.23}, "top_over_the_solid_metal_eV": {"r²SCAN+rVV10": 5.17}, "deepest_minimum_over_an_adatom_on_the_perfect_sheet_eV": {"r²SCAN+rVV10": -0.15, "HSE06+rVV10": -0.23, "rev-vdW-DF2": -0.24, "RPBE": -0.11}, "top_over_an_adatom_on_the_perfect_sheet_eV": {"r²SCAN+rVV10": 2.79, "HSE06+rVV10": 3.28, "rev-vdW-DF2": 1.87, "RPBE": 2.37}}, "agreement": {"barrier_from_above": "The 4 functionals span 1.40 eV (48% of r²SCAN+rVV10's value), and agree on the sign.", "binding_energy": "The 4 functionals span 0.68 eV (45% of r²SCAN+rVV10's value), and agree on the sign.", "top_over_the_free_atom": "The 4 functionals span 1.58 eV (111% of r²SCAN+rVV10's value), and agree on the sign."}, "rates": {"about": "log₁₀ of the passages a second of an atom at the upper landing, by Arrhenius's law with an assumed, and not calculated, attempt frequency of 10¹³ per second. It leaves out getting away on the far side, and the atom's leaving by easier ways.", "at_100_C": {"r²SCAN+rVV10": -26.7, "HSE06+rVV10": -34.4, "rev-vdW-DF2": -15.5, "RPBE": -20.5, "spread_in_decades": 18.9}, "at_400_C": {"r²SCAN+rVV10": -9.0, "HSE06+rVV10": -13.3, "rev-vdW-DF2": -2.8, "RPBE": -5.6, "spread_in_decades": 10.5}}, "landing_from_above": {"height_A": 2.4, "nearest_neighbours_A": {"O": [1.84], "S": [2.45, 2.45], "Mo": [2.68]}, "guest_hirshfeld_moment_muB": 3.86, "guest_bader_charge_e": 1.08, "sheet_bonds_opened": ["Mo–O from 2.06 to 2.85 Å"], "largest_move_of_a_sheet_atom_A": 0.59, "cell_moment_muB": {"r²SCAN+rVV10": 4.0, "HSE06+rVV10": 4.0, "rev-vdW-DF2": 4.0, "RPBE": 4.0}, "highest_filled_and_lowest_empty_level_from_the_upper_vacuum_eV": {"r²SCAN+rVV10": [-5.07, -4.14], "HSE06+rVV10": [-5.44, -4.01]}}, "top_of_the_path": {"height_A": 0.6, "nearest_neighbours_A": {"S": [2.15, 2.25, 2.32, 2.4], "Mo": [2.19, 2.31, 2.54]}, "guest_hirshfeld_moment_muB": 0.35, "guest_bader_charge_e": 0.89, "sheet_bonds_opened": ["Mo–S from 2.40 to 3.54 Å"], "largest_move_of_a_sheet_atom_A": 0.77, "cell_moment_muB": {"r²SCAN+rVV10": 0.0, "HSE06+rVV10": 0.0, "rev-vdW-DF2": 0.0, "RPBE": 0.0}, "highest_filled_and_lowest_empty_level_from_the_upper_vacuum_eV": {"r²SCAN+rVV10": [-5.83, -5.06], "HSE06+rVV10": [-6.2, -5.01]}, "energy_of_bending_the_sheet_alone_eV": 4.57}, "path": {"about": "From above to below, in r²SCAN+rVV10, without the finer mesh. Energies count from the landing from above, and the images' include the smearing's entropy.", "steps": [{"minimum_eV": 0.0, "height_A": 2.4, "nearest_neighbours_A": {"O": [1.84], "S": [2.45, 2.45], "Mo": [2.68]}}, {"hop": "not climbed, as it looked far lower than the highest"}, {"minimum_eV": 0.03, "height_A": 2.82, "nearest_neighbours_A": {"O": [2.02], "S": [2.48, 2.48], "Mo": [2.9]}}, {"hop": "climbed", "top_eV": 1.19, "images_height_A": [2.82, 2.4, 1.95, 1.54, 1.43], "images_eV": [0.03, 0.0, 0.79, 1.19, 0.55], "images_cell_moment_muB": [6.0, 4.0, 2.0, 2.0, 0.0]}, {"minimum_eV": 0.55, "height_A": 1.43, "nearest_neighbours_A": {"O": [1.81], "Mo": [2.05, 3.08, 3.08], "S": [2.21, 2.21]}}, {"hop": "climbed", "top_eV": 1.45, "images_height_A": [1.43, 1.86, 2.4, 2.73, 3.33, 3.27, 2.7, 2.13, 2.05], "images_eV": [0.55, 1.34, 0.32, 0.04, 0.42, 0.37, 0.69, 1.45, 1.36], "images_cell_moment_muB": [0.0, 2.0, 4.0, 4.0, 6.0, 6.0, 4.0, 2.0, 2.0], "its_dips_relaxed": [{"minimum_eV": 0.03, "height_A": 2.82, "nearest_neighbours_A": {"O": [2.02], "S": [2.48, 2.48], "Mo": [2.9]}}, {"minimum_eV": 0.33, "height_A": 3.21, "nearest_neighbours_A": {"S": [2.45, 2.47, 2.47]}}]}, {"minimum_eV": 1.36, "height_A": 2.05, "nearest_neighbours_A": {"S": [2.03, 2.41, 2.43], "Mo": [2.64, 2.77]}}, {"hop": "climbed", "top_eV": 2.91, "images_height_A": [2.05, 1.7, 1.02, 0.6, 0.13, -0.0], "images_eV": [1.36, 1.41, 2.31, 2.91, 2.6, 2.34], "images_cell_moment_muB": [2.0, 2.0, 0.0, 0.0, 0.0, 2.0]}, {"minimum_eV": 2.34, "height_A": -0.0, "nearest_neighbours_A": {"Mo": [2.27, 2.27, 2.32], "S": [2.34, 2.34, 2.34, 2.34, 2.35, 2.35]}}, {"hop": "a copy of another by symmetry", "top_eV": 2.91, "images_height_A": [0.0, -0.13, -0.6, -1.02, -1.7, -2.05], "images_eV": [2.34, 2.6, 2.91, 2.31, 1.41, 1.36], "images_cell_moment_muB": [2.0, 0.0, 0.0, 0.0, 2.0, 2.0]}, {"minimum_eV": 1.36, "height_A": -2.05, "nearest_neighbours_A": {"S": [2.03, 2.41, 2.43], "Mo": [2.64, 2.77]}}, {"hop": "climbed", "top_eV": 1.45, "images_height_A": [-2.05, -2.13, -2.77, -3.4, -3.15, -2.54, -1.91, -1.43], "images_eV": [1.36, 1.45, 0.63, 0.45, 0.28, 0.25, 1.35, 0.55], "images_cell_moment_muB": [2.0, 4.0, 4.0, 6.0, 6.0, 4.0, 2.0, 0.0], "its_dips_relaxed": [{"minimum_eV": 0.03, "height_A": -2.82, "nearest_neighbours_A": {"O": [2.02], "S": [2.48, 2.48], "Mo": [2.9]}}]}, {"minimum_eV": 0.55, "height_A": -1.43, "nearest_neighbours_A": {"O": [1.81], "Mo": [2.05, 3.08, 3.08], "S": [2.21, 2.21]}}, {"hop": "a copy of another by symmetry", "top_eV": 1.19, "images_height_A": [-1.43, -1.54, -1.95, -2.4, -2.82], "images_eV": [0.55, 1.19, 0.79, 0.0, 0.03], "images_cell_moment_muB": [0.0, 2.0, 2.0, 4.0, 6.0]}, {"minimum_eV": 0.03, "height_A": -2.82, "nearest_neighbours_A": {"O": [2.02], "S": [2.48, 2.48], "Mo": [2.9]}}, {"hop": "not climbed, as it looked far lower than the highest"}, {"minimum_eV": 0.0, "height_A": -2.4, "nearest_neighbours_A": {"O": [1.84], "S": [2.45, 2.45], "Mo": [2.68]}}], "crosses_this_far_from_the_axis_A": 3.6, "higher_paths_tops_eV": [3.35, 3.5]}, "structures": {"about": "Cartesian positions in Å, from r²SCAN+rVV10, of the guest and of 24 of the sheet's atoms about its way.", "cell": [[14.276, 8.242, 0.0], [-14.276, 8.242, 0.0], [0.0, 0.0, 17.0]], "empty": ["Mo 3.14 -1.81 0.00", "Mo 1.46 0.84 0.00", "S 3.10 0.01 1.55", "S 3.10 0.01 -1.55", "Mo 4.72 0.92 0.00", "Mo -1.46 0.84 0.00", "O 0.00 0.00 1.17", "O 0.00 0.00 -1.17", "S -1.56 2.68 1.55", "S -1.56 2.68 -1.55", "Mo 0.00 3.63 0.00", "S 1.56 2.68 1.55", "S 1.56 2.68 -1.55", "S 0.00 5.47 1.56", "Mo 3.16 3.63 0.00", "S 4.75 2.74 1.56", "S 4.75 2.74 -1.56", "S -1.54 -2.69 1.55", "S -1.54 -2.69 -1.55", "Mo 0.00 -1.69 0.00", "S 1.54 -2.69 1.55", "S 1.54 -2.69 -1.55", "S -3.10 0.01 1.55", "S -3.10 0.01 -1.55"], "landing_from_above": ["Cr 0.95 0.55 2.46", "Mo 3.15 -1.82 0.01", "Mo 1.61 0.93 -0.10", "S 3.15 0.04 1.53", "S 3.18 -0.03 -1.61", "Mo 4.78 0.93 -0.05", "Mo -1.52 0.82 0.10", "O -0.42 -0.24 1.51", "O 0.03 0.01 -0.97", "S -1.56 2.69 1.60", "S -1.56 2.64 -1.50", "Mo 0.00 3.64 0.01", "S 1.61 2.71 1.53", "S 1.56 2.77 -1.61", "S 0.01 5.49 1.55", "Mo 3.19 3.67 -0.05", "S 4.78 2.76 1.50", "S 4.77 2.75 -1.61", "S -1.61 -2.77 1.59", "S -1.53 -2.68 -1.52", "Mo -0.05 -1.73 0.10", "S 1.55 -2.70 1.60", "S 1.51 -2.67 -1.50", "S -3.20 -0.01 1.59", "S -3.09 0.01 -1.52"], "top_of_the_path": ["Cr 2.69 1.92 0.75", "Mo 3.14 -1.90 -0.05", "Mo 1.29 0.48 -0.11", "S 3.07 -0.12 1.62", "S 3.18 -0.06 -1.54", "Mo 4.86 0.79 0.08", "Mo -1.52 0.75 -0.01", "O -0.11 -0.24 1.10", "O -0.24 -0.17 -1.31", "S -1.56 2.60 1.62", "S -1.46 2.68 -1.45", "Mo 0.03 3.67 0.21", "S 1.62 3.26 2.05", "S 1.67 2.68 -1.19", "S -0.01 5.61 1.62", "Mo 3.23 4.08 0.15", "S 4.75 2.77 1.66", "S 4.69 2.75 -1.37", "S -1.61 -2.78 1.49", "S -1.65 -2.79 -1.67", "Mo -0.12 -1.86 -0.12", "S 1.48 -2.76 1.46", "S 1.53 -2.75 -1.65", "S -3.14 -0.05 1.54", "S -3.14 0.00 -1.58"]}, "notes_on_the_results": {"doubts": ["The path crosses the sheet about 3.6 Å from the defect's middle, and so beside the opening."]}, "run_times": ["relaxation with r²SCAN+rVV10 in our DFT code (3 atoms): 6 s on 8 vCPUs (AMD EPYC).", "starting structures, relaxed by the learned potential PET-MAD-S 1.6 (81 atoms): 46 s on 4 vCPUs (AMD EPYC).", "r²SCAN+rVV10 relaxations in our DFT code, with searches for lower electronic states, 20 runs (81 to 82 atoms): 117 to 1,397 s each on 16 vCPUs (AMD EPYC, AMD EPYC 9755, Intel Xeon).", "a search for resting places and paths, by the learned potential PET-MAD-S 1.6 (82 atoms): 1,799 s on 8 vCPUs (Intel Xeon).", "r²SCAN+rVV10 climbing elastic band in our DFT code, with a search for lower electronic states at its top, 7 runs (82 atoms): 1,814 to 13,969 s each on 16 vCPUs (AMD EPYC, Intel Xeon).", "single points in our DFT code, with searches for lower electronic states, by r²SCAN+rVV10, rev-vdW-DF2, RPBE, 6 runs (1 to 82 atoms): 54 to 2,104 s each on 16 vCPUs (AMD EPYC, AMD EPYC 9755, Intel Xeon).", "HSE06+rVV10 single point in our DFT code, started from r²SCAN+rVV10's, with searches for lower electronic states, 2 runs (82 atoms): 1,918 to 3,987 s each on 16 vCPUs (Intel Xeon).", "single points in our DFT code, with searches for lower electronic states, by r²SCAN+rVV10 (81 atoms): 418 s on 16 vCPUs (Intel Xeon).", "HSE06+rVV10 single point in our DFT code, started from r²SCAN+rVV10's, with searches for lower electronic states, 2 runs (1 to 81 atoms): 17 to 44 s each on one H200.", "r²SCAN+rVV10 relaxation of the solid metal in our DFT code (2 atoms): 28 s on 8 vCPUs (AMD EPYC)."]}